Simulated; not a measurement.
{"formula": "Ba6O5F", "space_group": "C2/m", "property": "phonon spectrum", "method": {"name": "harmonic phonons by finite displacements in r²SCAN", "program": "The DFT code for the forces and phonopy 4.13 for the interpolation, with our own scripts for the force constants and sums", "known_error": "In our tests on crystals that r²SCAN makes metals without moments, the entropy at 298 K was typically 2% from the measured one and at worst 13% too low (13 crystals), the highest optical frequency at Γ, without any longitudinal shift, typically 4% and at worst 14% (14), and the zone's boundary wasn't tested."}, "notes": ["The force constants are from frozen waves at 6 distinct wavevectors, on a superlattice that is at least 13 Å across.", "The electrons are smeared by 0.15 eV, which weakens any anomaly that comes from the Fermi surface.", "The sums over the modes are given whether or not the crystal survives to each temperature, and leave out anharmonicity, thermal expansion and the electrons' part.", "The k-points can move a metal's low modes far: in our tests a denser mesh raised one by half in one metal, and made a large imaginary one real in another.", "An instability that the Fermi surface causes between the calculated wavevectors could be missed, as could a weak one to a uniform strain.", "The Debye temperature is that of a Debye spectrum with the same mean frequency, and can lie far from the usual one, which rests on the sound waves.", "The dispersion's lines are in the reciprocal axes of the conventional cell, and run from Γ up to the wave that doubles the primitive cell. A point with * is interpolated, which is least sure for the lowest branches, and can make a real mode imaginary.", "Wavevectors q are in the reciprocal axes of the conventional cell. After ≡ comes the shortest equivalent one."], "caution": "Some of these results are doubtful; see the notes after them.", "structure": {"cell": {"a": 6.778, "b": 11.761, "c": 6.774, "beta": 109.51}, "sites": [["Ba", "4i", 0.2412, 0, 0.7593], ["Ba", "8j", 0.2433, 0.1723, 0.2468], ["O", "2a", 0, 0, 0], ["O", "4g", 0, 0.3309, 0], ["O", "4h", 0, 0.1661, 0.5], ["F", "2d", 0, 0.5, 0.5]], "relaxed_in": "r²SCAN", "starting_structure": "a calculated one from the Alexandria database"}, "values": {"has_imaginary_modes": false, "highest_frequency_cm-1": 333, "optical_frequencies_at_gamma_cm-1": [70, 70, 77, 84, 85, 90, 100, 104, 108, 119, 119, 124, 128, 133, 155, 173, 182, 184, 185, 188, 189, 194, 202, 214, 214, 223, 229, 233, 269, 280, 288, 291, 332], "frequencies_at_zone_boundary_cm-1": {"q = (0, 0, 1/2)": [52, 52, 56, 56, 78, 82, 85, 89, 92, 101, 104, 105, 108, 116, 121, 127, 127, 132, 178, 183, 184, 190, 190, 198, 202, 203, 210, 214, 222, 231, 244, 257, 274, 275, 289, 295], "q = (1, 0, 0) ≡ (0, 1, 0)": [56, 56, 57, 66, 70, 72, 82, 86, 87, 89, 98, 100, 104, 106, 126, 129, 132, 155, 171, 177, 179, 179, 187, 189, 201, 202, 207, 212, 228, 229, 233, 247, 269, 282, 290, 332], "q = (1/2, 1/2, 0)": [58, 59, 60, 65, 77, 82, 83, 87, 92, 94, 95, 98, 102, 109, 126, 130, 131, 133, 179, 180, 181, 182, 185, 201, 203, 210, 212, 214, 219, 234, 259, 262, 273, 275, 283, 302], "q = (1/2, 1/2, 1/2)": [62, 65, 66, 66, 70, 72, 76, 82, 84, 89, 89, 92, 107, 114, 124, 126, 131, 155, 171, 174, 176, 178, 184, 190, 198, 201, 206, 222, 226, 230, 232, 274, 278, 281, 295, 333], "q = (1, 0, 1/2) ≡ (0, 1, 1/2)": [67, 69, 71, 72, 74, 77, 80, 80, 81, 85, 92, 95, 111, 118, 122, 122, 131, 134, 179, 181, 181, 183, 183, 196, 207, 210, 210, 214, 216, 233, 261, 276, 277, 284, 295, 303]}, "dispersion_cm-1": {"(ζ, 0, 0)": {"ζ = 0": [0, 0, 0, 70, 70, 77, 84, 85, 90, 100, 105, 108, 119, 119, 124, 128, 133, 155, 173, 182, 184, 185, 188, 189, 194, 202, 214, 214, 223, 229, 233, 269, 280, 288, 291, 332], "ζ = 1/2*": [53, 55, 70, 70, 75, 77, 78, 82, 86, 94, 99, 104, 112, 117, 121, 124, 131, 133, 178, 181, 182, 188, 192, 198, 203, 208, 210, 213, 219, 231, 251, 267, 271, 274, 288, 301], "ζ = 1": [56, 56, 57, 66, 70, 72, 82, 86, 87, 89, 98, 100, 104, 106, 126, 129, 132, 155, 171, 177, 179, 179, 187, 189, 201, 202, 207, 212, 228, 229, 233, 247, 269, 282, 290, 332]}, "(0, ζ, 0)": {"ζ = 0": [0, 0, 0, 70, 70, 77, 84, 85, 90, 100, 105, 108, 119, 119, 124, 128, 133, 155, 173, 182, 184, 185, 188, 189, 194, 202, 214, 214, 223, 229, 233, 269, 280, 288, 291, 332], "ζ = 1/2*": [32, 35, 56, 69, 73, 76, 79, 84, 87, 90, 101, 105, 112, 112, 123, 126, 147, 148, 172, 179, 183, 185, 186, 197, 197, 201, 211, 221, 223, 226, 229, 235, 274, 293, 309, 323], "ζ = 1": [56, 56, 57, 66, 70, 72, 82, 86, 87, 89, 98, 100, 104, 106, 126, 129, 132, 155, 171, 177, 179, 179, 187, 189, 201, 202, 207, 212, 228, 229, 233, 247, 269, 282, 290, 332]}, "(0, 0, ζ)": {"ζ = 0": [0, 0, 0, 70, 70, 77, 84, 85, 90, 100, 105, 108, 119, 119, 124, 128, 133, 155, 173, 182, 184, 185, 188, 189, 194, 202, 214, 214, 223, 229, 233, 269, 280, 288, 291, 332], "ζ = 1/4*": [31, 33, 51, 66, 66, 81, 81, 83, 89, 100, 105, 110, 116, 119, 126, 127, 133, 139, 175, 183, 185, 189, 189, 193, 195, 209, 210, 214, 218, 224, 231, 274, 275, 289, 291, 309], "ζ = 1/2": [52, 52, 56, 56, 78, 82, 85, 89, 92, 101, 104, 105, 108, 116, 121, 127, 127, 132, 178, 183, 184, 190, 190, 198, 202, 203, 210, 214, 222, 231, 244, 257, 274, 275, 289, 295]}}, "density_of_states": {"bin_width_cm-1": 20, "percent_of_modes": [0, 1, 4, 14, 13, 6, 10, 2, 6, 12, 9, 8, 2, 5, 4, 3, 1]}, "mean_frequency_cm-1": 159, "mean_frequency_by_element_cm-1": {"Ba": 96, "O": 230, "F": 184}, "debye_temperature_of_the_mean_frequency_K": 305, "widest_gap_cm-1": 11, "branch_groups": [{"branches": 18, "range_cm-1": [0, 155], "kinetic_energy_percent": {"Ba": 98}}, {"branches": 18, "range_cm-1": [166, 333], "kinetic_energy_percent": {"O": 81, "F": 16}}], "zero_point_energy_meV_per_atom": 29.6, "vibrational_free_energy_meV_per_atom": {"50 K": 29, "100 K": 24, "200 K": 4, "298 K": -28, "600 K": -168, "1000 K": -414}, "vibrational_entropy_J_per_K_mol_atoms": {"50 K": 4.3, "100 K": 12.8, "200 K": 26.4, "298 K": 35.5, "600 K": 52.4, "1000 K": 65.0}, "isochoric_heat_capacity_J_per_K_mol_atoms": {"50 K": 8.2, "100 K": 16.4, "200 K": 22.0, "298 K": 23.5, "600 K": 24.6, "1000 K": 24.8}, "isochoric_specific_heat_at_298_K_J_per_g_K": 0.306, "mean_on_site_force_constant_N_per_m": {"Ba": 82, "O": 52, "F": 39}, "rms_displacement_along_one_axis_at_298_K_Å": {"Ba": 0.093, "O": 0.112, "F": 0.121}, "rms_displacement_along_one_axis_at_0_K_Å": {"Ba": 0.038, "O": 0.07, "F": 0.071}, "rms_displacement_by_axis_at_298_K_Å": {"Ba": {"a": 0.093, "b": 0.094, "c": 0.093}, "O": {"a": 0.112, "b": 0.112, "c": 0.111}, "F": {"a": 0.122, "b": 0.119, "c": 0.122}}}, "ground_state": {"method": "r²SCAN", "program": "dft", "energy_above_hull_meV_per_atom": 24, "magnetic_order": "none"}, "notes_on_the_results": {"notes": ["The zone's boundary is listed only where a wave doubles the cell. The softest mode there has 96% of its kinetic energy on Ba, and moves the atoms mostly along a.", "It's calculated as a metal, without LO–TO splitting, so if the real crystal has a gap, the top of each band of modes may be too low.", "The remaining notes are on the crystal's structure and ground state.", "The ground state's Fermi level lies about 0.7 eV above a gap of about 2.4 eV, with 1 electron between them for every 12 atoms."]}, "run_times": {"this_property": ["r²SCAN single point, 99 runs: from 14 s (12 atoms, 256 k-points) to 58 s (24 atoms, 128 k-points) on 16 vCPUs, summing to 55 min.", "phonopy, phonon spectrum and thermal properties from given force constants (12 atoms): 2 s on 4 vCPUs (AMD EPYC).", "phonopy, phonon density of states from given force constants (12 atoms): 1 s on 4 vCPUs (AMD EPYC).", "phonopy, phonon dispersion from given force constants (12 atoms): 2 s on 4 vCPUs (AMD EPYC).", "Together these used 15 vCPU-hours."]}}